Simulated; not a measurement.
{"material": "amorphous As₂₂Ge₂₁Se₅₁S₆", "nominal_atomic_percent": {"As": 22.0, "Ge": 21.0, "S": 6.0, "Se": 51.0}, "how_its_cells_were_made": "A learned potential (a NEP) cooled 6 melts of about 100 atoms (starting temperature 1200 K) at 0.7 K/ps, under 0.3 GPa, and another, PET-MAD, annealed them. VASP, in r²SCAN+rVV10 without spin, then relaxed each glass's atoms and volume at 0 K. The melts were cooled under a load, which was chosen to bring six trial glasses near their measured densities. So fast a quench leaves more disorder than a real glass has, and the composition may really crystallise or unmix.", "cell": "Number 4 of 6. One cell's values scatter about the glass's.", "atoms_in_the_cell": {"As": 22, "Ge": 21, "S": 6, "Se": 51}, "structure": {"method": "A learned potential's quench, last relaxed in r²SCAN+rVV10 by our DFT code.", "cubic_cell_side_angstrom": 14.354, "positions_angstrom": {"As": [[5.29, 13.0, 2.59], [13.01, 1.82, 4.6], [9.56, 3.83, 5.92], [9.25, 11.05, 12.15], [13.67, 6.83, 14.15], [1.85, 7.8, 6.83], [2.55, 9.04, 4.83], [6.63, 11.12, 3.61], [8.97, 6.07, 14.27], [5.34, 7.44, 3.22], [10.59, 7.37, 6.74], [1.46, 1.44, 6.02], [10.38, 12.36, 10.23], [6.91, 3.09, 12.84], [14.27, 5.46, 8.29], [1.28, 10.6, 0.58], [0.65, 9.11, 11.22], [14.03, 7.0, 2.22], [4.7, 0.97, 10.34], [13.97, 1.3, 2.45], [2.43, 1.17, 9.12], [3.62, 13.12, 8.02]], "Ge": [[7.68, 7.67, 11.77], [2.81, 10.87, 8.68], [8.53, 13.12, 0.76], [13.95, 13.13, 9.74], [4.79, 0.1, 4.57], [10.6, 2.26, 4.27], [1.56, 13.17, 3.87], [0.38, 2.1, 11.62], [6.46, 1.03, 14.3], [10.55, 10.54, 6.5], [1.9, 8.79, 13.34], [11.86, 11.12, 14.23], [7.35, 2.75, 6.26], [12.12, 4.57, 2.25], [11.89, 3.79, 9.64], [7.23, 6.26, 6.2], [14.12, 9.44, 2.11], [3.43, 2.12, 13.51], [9.43, 1.29, 8.97], [4.23, 8.25, 10.75], [10.38, 13.5, 6.17]], "S": [[9.66, 3.46, 9.49], [12.01, 12.03, 5.75], [12.27, 12.89, 11.3], [8.08, 0.84, 1.5], [0.81, 14.3, 11.41], [10.97, 9.71, 12.73]], "Se": [[6.75, 13.12, 13.53], [8.74, 12.01, 7.0], [6.1, 2.13, 4.33], [5.86, 8.09, 5.47], [0.97, 9.93, 7.54], [7.48, 7.99, 14.09], [7.31, 4.33, 0.47], [2.05, 7.43, 10.23], [11.91, 10.26, 2.06], [11.69, 6.84, 2.79], [13.96, 13.28, 2.56], [8.5, 7.24, 7.94], [9.32, 5.95, 11.89], [2.9, 7.29, 3.23], [6.03, 4.51, 7.23], [4.2, 9.29, 12.88], [3.91, 0.09, 12.4], [7.4, 0.96, 7.8], [10.76, 13.26, 14.24], [13.61, 4.06, 4.06], [1.7, 11.3, 10.8], [5.1, 12.7, 6.2], [8.71, 11.45, 2.45], [13.07, 3.46, 7.62], [5.9, 6.57, 10.61], [0.43, 10.15, 4.3], [8.21, 9.6, 10.52], [1.72, 6.48, 13.91], [4.49, 1.63, 1.22], [14.1, 6.81, 6.27], [4.8, 9.61, 8.88], [3.28, 11.74, 3.05], [11.37, 0.62, 7.76], [12.37, 2.34, 11.46], [11.47, 9.14, 8.16], [12.72, 4.64, 14.27], [5.25, 13.03, 9.78], [5.56, 9.58, 2.11], [9.07, 14.29, 10.87], [1.14, 2.67, 13.83], [4.65, 3.82, 12.41], [10.29, 3.13, 2.08], [9.48, 0.16, 4.25], [8.56, 5.44, 4.4], [14.07, 11.59, 13.44], [10.0, 8.89, 4.93], [3.53, 2.06, 7.13], [1.06, 13.4, 6.24], [1.79, 3.3, 10.15], [2.47, 1.12, 3.78], [12.44, 6.09, 9.84]]}}, "density": {"method": "The volume that VASP's r²SCAN+rVV10 gave after the learned potential's quench.", "known_error": "It was about 4% under the measured density in 32 chalcogenide glasses and films.", "g_per_cm3": 4.15}, "thermal_conductivity": {"method": "Calculated by the harmonic theory of Allen and Feldman, in r²SCAN+rVV10 without spin, by our plane-wave PAW DFT code. That relaxed the cell's atoms again at its volume, to 0.003 eV/Å, and found its force constants by perturbation theory, at 300 eV and Γ. They were interpolated to 4×4×4 wavevectors, with the long-ranged forces of the Born charges. A mode's diffusivity sums its couplings to the others by the heat flux, and we gave that sum's delta function a Gaussian's standard deviation of 0.43 meV, which is four spacings of the lower half of the modes. The modes have Bose–Einstein statistics, and the structure is frozen at every temperature. Anharmonicity, the long free paths of sound waves, any electrons' heat and a film's interfaces are left out.", "known_error": "It usually reads low, and it failed its check on changes. For about 35 chalcogenide glasses and films at room temperature, it gave a median of about 0.75 of the measured value, and 0.6 to 1.15 for eight in ten. Most bulk selenides read about 0.7, as did Ge₂Sb₂Te₅, the best-measured film, while one laboratory's films and two Te-rich glasses mostly read high. It followed the changes among bulk Ge–Ga–Se glasses, but among like tellurides it did worse than assuming none. Other temperatures are unchecked, and many such glasses soften or crystallise below 600 K.", "at_300_k_w_per_m_k": 0.158, "along_x_y_and_z_at_300_k_w_per_m_k": [0.154, 0.18, 0.142], "by_temperature_w_per_m_k": {"100 K": 0.139, "150 K": 0.15, "200 K": 0.154, "250 K": 0.157, "300 K": 0.158, "400 K": 0.16, "500 K": 0.16, "600 K": 0.161}}, "dielectric_response": {"method": "Perturbation theory in r²SCAN+rVV10 by our DFT code, on one shifted k-point, with the ions' part from the harmonic modes at Γ. One soft mode can dominate that part in a cell.", "known_error": "These weren't checked against measurements, and defect levels in a quenched cell's gap can inflate them. In 99 chalcogenide cells the electronic constant was a median 6% above that of a method in VASP, and the static one 9%.", "electronic_dielectric_constant": 7.29, "static_dielectric_constant": 15.0, "mean_born_charges_e": {"As": 0.91, "Ge": 2.4, "S": -1.58, "Se": -1.2}}, "run_times": ["r²SCAN+rVV10 relaxation, perturbation theory with a field and Allen–Feldman sums in our DFT code (100 atoms): 1,081 s on 16 vCPUs (AMD EPYC)."]}